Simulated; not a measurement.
{"formula": "Nb2MnSi3", "space_group": "P6_3/mmc", "property": "optical response and colour of a metal", "method": {"name": "r²SCAN", "program": "dft", "known_error": "In our tests on 21 metals, its reflectance near 633 nm missed the measured one by 4 percentage points in the median, but by 19 to 28 in copper, TiN and AuAl₂, and in an earlier test by 38 in VN."}, "notes": ["The spectrum is that of independent particles, without local fields or spin–orbit coupling. The free electrons' damping isn't calculated, but taken as 0.1 eV. The transitions between bands are smeared by 0.1 eV, and their lifetimes, which would smooth peaks and dips, are left out.", "A reflectance is a flat surface's at normal incidence, and the colour is that of its mirror reflection in daylight. They and ε are means over polarisations. The film is free-standing and has that mean ε, and the sunlight is AM1.5G. The sphere is far smaller than the wavelength, and a value for a range is a mean over photon energy. The dip is the lowest clear local minimum from 390 to 750 nm, and its place is only rough.", "These are the figures of the magnetic order that is given, and can change much with that order. The plasma energy and colour can be far off if the moments are false.", "The lowest plasmon is taken as the first energy at which ε₁ rises through zero with an ε₂ under 2, or under 5 if that zero is sharp. The strongest peak of energy loss can lie far higher. Over 8 eV ε₁ often grazes zero, so the plasmon can be many eV wide, and another zero could have counted. Its energy hasn't been tested against measurement.", "The remaining notes are on the crystal's structure and ground state.", "r²SCAN can give a metal moments that are too large, or that the real one lacks, and can choose the wrong order."], "structure": {"cell": {"a": 4.943, "c": 7.592}, "sites": [["Nb", "4f", "1/3", "2/3", 0.0686], ["Mn", "2a", 0, 0, 0], ["Si", "6h", 0.8322, 0.6644, 0.25]], "relaxed_in": "r²SCAN", "starting_structure": "a calculated one from the Open Quantum Materials Database"}, "values": {"unscreened_plasma_energy_of_free_electrons_eV": 2.68, "least_unscreened_plasma_energy_over_polarisations_eV": 2.59, "polarisation_of_plasmon_and_onset": "none, as they are those of the mean ε", "lowest_plasmon_eV": 21.15, "interband_onset_eV": null, "reflectance_percent": {"450 nm": 57, "550 nm": 51, "633 nm": 52, "650 nm": 53}, "permittivity_at_633_nm": {"ε1": 10, "ε2": 25}, "dip_in_reflectance": {"wavelength_nm": 570, "reflectance_percent": 50}, "interband_ε2": {"0.5 eV": 67, "0.75 eV": 47, "1 eV": 33, "1.25 eV": 28, "1.5 eV": 26, "2 eV": 24, "3 eV": 24, "5 eV": 13}, "colour_CIELAB": {"L*": 77, "a*": 2, "b*": -5, "C*": 5}, "sunlight_absorbed_by_an_opaque_piece_percent": 44, "daylight_through_a_10_nm_film_percent": 17, "width_of_hyperbolic_range_eV": 0.0, "absorption_of_a_small_sphere_in_water_um2_per_um3": {"400 to 700 nm": 8.0, "700 to 1350 nm": 4.1}, "mean_interband_ε2_from_800_to_2500_nm": 38}, "ground_state": {"method": "r²SCAN", "program": "dft", "energy_above_hull_meV_per_atom": 58, "magnetic_order": "ferromagnetic"}, "notes_on_the_results": {"notes": ["The free electrons' plasma energy is 2.68 eV (2.7 across c and 2.6 along c). The mean ε₁ first rises through zero at 0.28 eV, but with an ε₂ of 84 that is too damped to count as a plasmon. The lowest zero that is sharp, or has little loss, is the plasmon at 21.15 eV.", "Up to 8 eV, the mean ε₂ of the transitions between bands has local peaks of 30 at 2.7 eV and 14 at 6.1 eV. It is already over 1 at 0.3 eV, the lowest energy that is looked at, so no onset is given. A clear window, in which it stays under 1 just above the plasmon, is looked for only where the plasmon lies under 5 eV.", "At 633 nm, by axis, ε is 10 + 19i across c and 10 + 37i along c. Depending on the polarisation, it reflects 48% across c and 60% along c, a contrast of 12 points.", "The absorption of a small sphere of it in water has no strong, clear peak between 0.5 and 5 eV, but rises to 40 μm² per μm³ by 5 eV. The sphere's plasmon needs ε₁ near −3.5 and a small ε₂.", "From 2.69 eV to 3.75 eV, ε₁ is negative for one polarisation and positive for another, and that is the widest of several such stretches. But to count as hyperbolic it has to be larger in size than ε₂ in both, and no such range is 0.05 eV wide. Within that stretch it comes nearest at 3.16 eV, where ε is 5.8 + 21i across c and −8.2 + 24i along c."]}, "run_times": {"this_property": ["r²SCAN single point with independent-particle optics (12 atoms, 800 k-points, 136 bands, k·p interpolation between the k-points, spin-polarised): 43 s on 16 vCPUs (AMD EPYC)."]}}